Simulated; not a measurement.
{"formula": "BaP4Te2", "space_group": "Pnma", "property": "surface energy and band edges", "of": {"face": "(0 0 1)", "termination": "Te, with P at 1.95 Å, P at 2.27 Å, BaTe at 2.43 Å and 2 P at 2.86 Å beneath it as cut"}, "method": {"name": "r²SCAN+rVV10 on a slab, with HSE06 for the band edges that are marked so", "program": "dft", "known_error": "In our tests on ten faces, ionisation energies were on average 0.4 eV off in HSE06 and 0.8 in r²SCAN, and up to 1.1 and 1.7 too low (MgO), and seven faces' affinities 0.3 and 0.4 eV off on average, and up to 0.9 and 1.2; the surface energy is untested."}, "notes": ["The cut isn't flat, but goes round some atoms.", "The cut breaks 9.3 Ba–Te (3.74 to 3.85 Å) and 5.6 Ba–P (3.27 to 3.42 Å) bonds per nm², for the two new faces together.", "The slab is bare and stoichiometric. A learned potential (PET-OMat) chose its cut and starting positions, from which r²SCAN+rVV10 relaxed it, with its middle held. A reconstruction may have been missed.", "The values leave out spin–orbit coupling.", "The remaining notes are on the crystal's structure and ground state.", "The gap in r²SCAN+rVV10 is typically 20 to 30% too narrow, by our tests."], "caution": "Some of these results are doubtful; see the notes after them.", "values": {"surface_energy_J_per_m2": 0.46, "ionisation_energy_eV": 5.08, "electron_affinity_eV": 3.77, "ionisation_energy_hse06_eV": 5.29, "electron_affinity_hse06_eV": 3.59, "gap_at_face_eV": 1.3, "tensile_surface_stress_averaged_over_directions_N_per_m": 0.0, "outer_atoms_move_out_from_slab_middle_A": {"Te": -0.14}}, "structure": {"cell": {"a": 16.564, "b": 6.498, "c": 7.095}, "sites": [["Ba", "4c", 0.1621, 0.25, 0.1003], ["P", "4c", 0.0967, 0.25, 0.6659], ["P", "4c", 0.3785, 0.25, 0.1206], ["P", "8d", 0.0651, 0.0063, 0.4619], ["Te", "4c", 0.2473, 0.25, 0.5952], ["Te", "4c", 0.4373, 0.25, 0.4404]], "relaxed_in": "r²SCAN+rVV10", "starting_structure": "a measured one from the Crystallography Open Database", "slab": {"atoms": 84, "thickness_A": 21.3, "surface_cell": {"a": 6.5, "b": 16.56, "gamma": 90.0}}}, "ground_state": {"method": "r²SCAN+rVV10", "program": "dft", "energy_above_hull_meV_per_atom": 0, "magnetic_order": "none"}, "notes_on_the_results": {"notes": ["Relaxing moves Te atoms by up to 1.3 Å, so the values are of a face that has rearranged, and may no longer end as it was cut.", "Another cut of this face gives 0.51 J/m²."]}, "run_times": {"this_property": ["The learned potential PET-OMat, first guess at the structure, which DFT may not use (28 atoms): 14 s on 4 vCPUs (Intel Xeon).", "The learned potential PET-OMat, screening and relaxations of candidate slabs, 3 runs (at most 128 atoms): from 49 s (1 face) to 6.4 min (14 faces) on 16 vCPUs (AMD EPYC), summing to 8.8 min.", "r²SCAN+rVV10 relaxation in a fixed cell, 10 runs (cell with vacuum): from 36 s (28 atoms, 9 k-points, 7 steps) to 91 s (84 atoms, 3 k-points, 7 steps) on 16 vCPUs (AMD EPYC), summing to 10 min.", "r²SCAN+rVV10 single point, 16 runs: from 14 s (28 atoms, 32 k-points) to 99 s (84 atoms, 8 k-points, cell with vacuum) on 16 vCPUs (AMD EPYC), summing to 12 min.", "r²SCAN+rVV10 single point, 2 runs (28 atoms): 26 s (4 k-points, cell with vacuum) and 39 s (24 k-points) on 4 vCPUs (AMD EPYC).", "r²SCAN+rVV10 single point with band energies, 6 runs: from 16 s (28 atoms, 30 k-points, bands at 1 k-point) to 4.0 min (84 atoms, 8 k-points, bands at 14 k-points, cell with vacuum) on 16 vCPUs (AMD EPYC), summing to 13 min.", "r²SCAN+rVV10 single point with band energies (28 atoms, 12 k-points, bands at 1 k-point): 26 s on 4 vCPUs (AMD EPYC).", "HSE06 single point with band energies (28 atoms, 18 k-points, bands at 3 k-points): 44 s on 32 vCPUs (AMD EPYC).", "HSE06 single point, 2 runs (56 atoms, 2 k-points, cell with vacuum): 22 to 38 min each on 32 vCPUs (AMD EPYC).", "HSE06 single point, 3 runs (cell with vacuum): from 6.3 min (28 atoms, 4 k-points) to 18 min (56 atoms, 2 k-points) on 16 vCPUs (AMD EPYC), summing to 40 min.", "Together these used 55 vCPU-hours.", "These runs were for 5 cuts of its faces together."]}}